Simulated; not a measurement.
{"formula": "Fr3Li2F5", "space_group": "Fmm2", "property": "refractive index and optical absorption", "method": {"name": "r²SCAN with spin–orbit coupling, by independent particles, with the shift that would give HSE06's gap without the coupling, and without excitons, local fields or phonons", "program": "dft", "known_error": "In our tests it missed 15 measured gaps of compounds of Tl, Pb or Bi by 0.4 eV on average, mostly too low, and eight refractive indices were 4% too high."}, "notes": ["Each transition is smeared by 0.1 eV, which limits how well an onset is placed.", "The onsets rest on HSE06's gap, which is too narrow in such halides, and leave out excitons, which lower a real edge and so take back part of that error. In our tests on five, that gap lay from 1.5 eV under the measured edge of absorption to 0.3 above it.", "The remaining notes are on the crystal's structure and ground state.", "Nearly all the compounds of Fr from which the hull is built are copies of like elements' compounds, so a missing competing phase is likelier than usual.", "The gap of a halide in r²SCAN is typically 25 to 35% too narrow, by our tests.", "With spin–orbit coupling a gap in r²SCAN is usually too narrow, so it needn't be nearer the real one than the gap without."], "structure": {"cell": {"a": 5.99, "b": 22.682, "c": 6.06}, "sites": [["Fr", "4a", 0, 0, 0], ["Fr", "8c", 0, 0.1373, 0.4961], ["Li", "8c", 0, 0.2214, 0.0239], ["F", "4a", 0, 0, 0.5012], ["F", "8b", 0.25, 0.25, 0.1885], ["F", "8c", 0, 0.1408, 0.9945]], "relaxed_in": "r²SCAN", "starting_structure": "a guess, made by putting other elements into another crystal's structure, with its cell estimated from like compounds, by learned potentials and a fit to DFT's volumes"}, "values": {"refractive_index_at_long_wavelengths": 1.57, "electronic_permittivity": 2.47, "refractive_index_at_589_nm": 1.58, "birefringence_at_long_wavelengths": 0.004, "birefringence_at_589_nm": 0.004, "abbe_number": 69, "onset_of_direct_absorption_at_1_per_μm_eV": 7.02, "onset_above_band_gap_eV": 0.42, "onset_of_direct_absorption_at_10_per_μm_eV": 8.11, "direct_absorption_at_589_nm_per_μm": 0, "efficiency_of_an_ideal_solar_cell_0.5_μm_thick_by_direct_absorption_percent": 0.0}, "ground_state": {"method": "r²SCAN", "program": "dft", "energy_above_hull_meV_per_atom": 56, "magnetic_order": "none"}, "notes_on_the_results": {"notes": ["Every transition is moved up by 1.06 eV, which without the coupling would make the least direct gap 7.06 eV, as in HSE06. The coupling narrows r²SCAN's least direct gap by 0.24 eV, to 5.77 eV, which the shift makes 6.82 eV. It narrows r²SCAN's band gap by 0.20 eV, and the same change turns the 6.80 eV in HSE06 into 6.60 eV.", "The polarisations' onsets lie close together: their spread, from where one reaches 1 per μm to where all do, is 0.07 eV.", "Up to 14 eV, the mean ε₂, smoothed by 0.1 eV, has a peak of 4.0 at 11.6 eV.", "Without the coupling, by the same functional and shift, absorption would reach 1 per μm at 7.24 eV, which is 0.44 eV above its band gap of 6.80 eV; the index at 589 nm would be 1.58; the Abbe number would be 74.2; a film's efficiency would be 0.0%."]}, "run_times": {"this_property": ["HSE06 single point with band energies (10 atoms, 25 k-points, bands at 4 k-points): 20 s on 16 vCPUs (Intel Xeon).", "r²SCAN+SOC single point with band energies (10 atoms, 40 k-points, with a search for the band edges over many further k-points): 2.5 min on 16 vCPUs (Intel Xeon).", "r²SCAN+SOC single point with independent-particle optics (10 atoms, 72 k-points, 4,608-point k-mesh for the optics, 86 empty bands): 22 min on 32 vCPUs (Intel Xeon).", "r²SCAN single point with independent-particle optics (10 atoms, 72 k-points, 4,608-point k-mesh for the optics, 43 empty bands): 5.9 min on 16 vCPUs (Intel Xeon).", "r²SCAN single point with independent-particle optics (10 atoms, 96 k-points, 43 empty bands, k·p interpolation between the k-points): 4.9 min on 4 vCPUs (Intel Xeon).", "Together these used 15 vCPU-hours."]}}